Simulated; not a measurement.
{"formula": "LiInSnCl6", "space_group": "P-31c", "property": "Mössbauer parameters", "of": {"nucleus": "119Sn"}, "method": {"name": "r²SCAN+rVV10", "program": "dft", "known_error": "In our tests its isomer shifts missed 27 measured ones by 0.12 mm/s on average, and its splittings were typically a quarter off, and too large for tin(II)."}, "notes": ["The parameters are for atoms at rest. Velocities are for the γ ray of 23.87 keV. The splitting has the sign of eQVzz, for the excited level's tabulated quadrupole moment Q of −132 mb (Stone, IAEA, INDC(NDS)-0833, 2021).", "The isomer shift is against CaSnO₃ or SnO₂, from the density at the nucleus by a straight line that is fitted to the measured shifts of 27 sites. How well it ranks similar crystals hasn't been tested.", "Spin–orbit coupling is left out, which can move the gradients at and beside In and Sn. In our tests it moved some heavy elements' by next to nothing, and Bi's in Bi₂Se₃ by over half.", "The remaining notes are on the crystal's structure and ground state.", "The gap of a halide in r²SCAN+rVV10 is typically 25 to 35% too narrow, by our tests."], "values": {"sites": {"Sn": {"isomer_shift_mm_per_s": 4.38, "quadrupole_splitting_mm_per_s": 0.05, "Vzz_1e21_V_per_m2": -0.55, "asymmetry": 0, "Vzz_axis": "along c"}}}, "structure": {"cell": {"a": 6.501, "c": 12.195}, "sites": [["Li", "2c", "1/3", "2/3", 0.25], ["In", "2d", "2/3", "1/3", 0.25], ["Sn", "2b", 0, 0, 0], ["Cl", "12i", 0.0014, 0.3601, 0.6323]], "relaxed_in": "r²SCAN+rVV10", "starting_structure": "a calculated one from the Alexandria database"}, "ground_state": {"method": "r²SCAN+rVV10", "program": "dft", "energy_above_hull_meV_per_atom": 23, "magnetic_order": "none"}, "notes_on_the_results": {"notes": ["By Löwdin's projections, Sn's valence shell holds 1.94 s and 1.24 p electrons, of which the p orbital along the axis of Vzz holds 0.42 electrons, and the two across it 0.41 each on average. These counts move charge from anions to cations, so they compare only between sites with like neighbours, and to about 0.03 electron. In our tests an imbalance of under 0.2 electron followed the gradient poorly. In a few test crystals an s electron was worth about +3.6 mm/s of shift, and a p electron −0.4."]}, "run_times": {"this_property": ["r²SCAN+rVV10 single point with electric field gradients (18 atoms, 108 k-points): 8 s on 16 vCPUs (Intel Xeon).", "r²SCAN+rVV10 single point (18 atoms, 108 k-points): 14 s on 16 vCPUs (Intel Xeon).", "Together these used 5.9 vCPU-minutes."]}}